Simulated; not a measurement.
{"formula": "ZrNi2Si2", "space_group": "I4/mmm", "property": "surface energy and work function", "of": {"face": "(1 0 1)", "termination": "half a plane of Zr, with Ni at 0.87 Å beneath it as cut"}, "method": {"name": "r²SCAN on a slab", "program": "dft", "known_error": "In our r²SCAN tests, work functions were 0.2 eV too low on average and up to 0.7 (37 faces of 16 crystals), and five elements' mean surface energies within 21% of measurement; compounds' are untested."}, "notes": ["The slab has no spin, so any moment that Ni would take up at the face is left out.", "The surface stress is rough: in our test on one face of a metal, it went from 0.8 to 1.9 N/m with the mesh and the thickness.", "The cut leaves half of one plane on each side, and a face that ends in a whole plane can have very different values.", "The slab is bare and stoichiometric. A learned potential (PET-OMat) chose its cut and starting positions, from which r²SCAN relaxed it. A reconstruction may have been missed, and no other thickness was tried."], "values": {"surface_energy_J_per_m2": 2.35, "work_function_eV": 3.84, "tensile_surface_stress_averaged_over_directions_N_per_m": 0.8, "outer_atoms_move_out_from_slab_middle_A": {"Zr": -0.37}}, "structure": {"cell": {"a": 3.752, "c": 9.636}, "sites": [["Zr", "2a", 0, 0, 0], ["Ni", "4d", 0, 0.5, 0.25], ["Si", "4e", 0, 0, 0.3792]], "relaxed_in": "r²SCAN", "starting_structure": "a measured one from the Crystallography Open Database", "slab": {"atoms": 40, "thickness_A": 14.0, "surface_cell": {"a": 3.75, "b": 10.34, "gamma": 90.0}}}, "ground_state": {"method": "r²SCAN", "program": "dft", "energy_above_hull_meV_per_atom": 0, "magnetic_order": "none"}, "notes_on_the_results": {"notes": ["The cut breaks 20.6 Zr–Ni (3.05 Å), 20.6 Zr–Si (2.90 Å), 10.3 Ni–Ni (2.65 Å), 10.3 Ni–Si (2.25 Å) and 5.2 Zr–Zr (3.75 Å) bonds per nm², for the two new faces together.", "Another cut of this face gives 2.37 J/m², as the mean of its two sides."]}, "run_times": {"this_property": ["The learned potential PET-OMat, first guess at the structure, which DFT may not use (5 atoms): 8 s on 4 vCPUs (AMD EPYC).", "The learned potential PET-OMat, screening and relaxations of candidate slabs, 3 runs (at most 112 atoms): from 23 s (1 face) to 2.1 min (13 faces) on 16 vCPUs (Intel Xeon), summing to 2.9 min.", "r²SCAN relaxation in a fixed cell (30 atoms, 50 k-points, cell with vacuum, 5 steps): 4 s on one H100 GPU.", "r²SCAN relaxation in a fixed cell, 4 runs (cell with vacuum, 5 steps): from 16 s (15 atoms, 100 k-points) to 58 s (40 atoms, 40 k-points) on 16 vCPUs (AMD EPYC), summing to 2.4 min.", "r²SCAN single point (30 atoms, 120 k-points, cell with vacuum): 4 s on one H100 GPU.", "r²SCAN single point, 4 runs: from 29 s (15 atoms, 225 k-points, cell with vacuum) to 47 s (5 atoms, 4,275 k-points) on 4 vCPUs (AMD EPYC), summing to 2.7 min.", "r²SCAN single point, 5 runs: from 26 s (10 atoms, 1,710 k-points) to 59 s (30 atoms, 120 k-points, cell with vacuum) on 16 vCPUs (AMD EPYC), summing to 3.5 min.", "Together these used 2.5 vCPU-hours and 9 s of an H100.", "These runs were for 5 cuts of its faces together."]}}